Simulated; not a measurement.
{"formula": "Ba2MnSnSe5", "space_group": "Cmc2_1", "property": "magnetic ground state among collinear orders", "method": {"name": "r²SCAN+rVV10", "program": "dft", "known_error": "On metals of V to Ni other than oxides and halides in our tests, it told rightly whether a magnet has a net moment or is an antiferromagnet in 82 of 96, made strong magnets' net moments 14% too large on average, and gave moments to 13 of 22 that have no magnetic order. Its competing phases and elements may have used any of our builds. Put on one zero, their energies agreed within 0.13 meV per atom in nine of ten, but about one magnetic run in fifty ended in another state."}, "notes": ["The moments are spins alone, and a site's is that within a sphere whose radius is about 0.4 of its atom's shortest bond.", "A label such as Se3 counts that element's sites, in the structure's order.", "The values with spin–orbit coupling rest on a further run, with no atom moved and the spins started along c. All the others leave it out.", "Plain r²SCAN's moments in the antiferromagnetic metals that we tested were about right where the measured ones are large, but 1 to 2 μB too high where those are about 2 μB or less. Plain r²SCAN also gives moments, small or large, to many metals that have no magnetic order."], "caution": "Some of these results are doubtful; see the notes after them.", "values": {"magnetic_order": "antiferromagnetic", "kind_of_order_is_decided_in_this_method": false, "net_moment_μB_per_formula_unit": 0.0, "site_moments_μB": {"Mn": [4.4, -4.4], "Se3": [0.03, -0.03]}, "with_spin_orbit": {"sizes_of_spin_moments_μB": {"Mn": 4.4}}, "without_it_on_the_same_k_points": {"sizes_of_spin_moments_μB": {"Mn": 4.4}}, "list_of_orders": [{"order": "the ground state's order (spins opposed in none of the Mn–Mn pairs at 4.12 Å, half at 7.18 Å and all at 9.70 Å)", "energy_meV_per_magnetic_atom": -4.0}, {"order": "spins opposed in none of the Mn–Mn pairs at 4.12 Å, none at 7.18 Å and all at 9.70 Å", "energy_meV_per_magnetic_atom": -3.6}, {"order": "spins opposed in none of the Mn–Mn pairs at 4.12 Å, all at 7.18 Å and all at 9.70 Å", "energy_meV_per_magnetic_atom": -3.3}, {"order": "spins opposed in none of the Mn–Mn pairs at 4.12 Å, half at 7.18 Å and none at 9.70 Å", "energy_meV_per_magnetic_atom": -0.7}, {"order": "parallel spins", "energy_meV_per_magnetic_atom": 0}, {"order": "spins opposed in all of the Mn–Mn pairs at 4.12 Å, half at 7.18 Å and half at 9.70 Å", "energy_meV_per_magnetic_atom": 12.8}]}, "structure": {"cell": {"a": 4.123, "b": 18.955, "c": 13.2}, "sites": [["Ba", "4a", 0, 0.1266, 0], ["Ba", "4a", 0, 0.1475, 0.412], ["Mn", "4a", 0, 0.1993, 0.7057], ["Sn", "4a", 0, 0.5011, 0.246], ["Se", "4a", 0, 0.0579, 0.6589], ["Se", "4a", 0, 0.2894, 0.0746], ["Se", "4a", 0, 0.3075, 0.3353], ["Se", "4a", 0, 0.3686, 0.7018], ["Se", "4a", 0, 0.4935, 0.9354]], "relaxed_in": "r²SCAN+rVV10", "starting_structure": "a calculated one from the Alexandria database"}, "ground_state": {"method": "r²SCAN+rVV10", "program": "dft", "energy_above_hull_meV_per_atom": 67}, "notes_on_the_results": {"notes": ["By their coarse meshes of k-points, the list's energies can be several meV off.", "The magnetic order is undecided, since the lowest states are too close to rank with confidence. One of them has a net moment of 4.9 μB per formula unit, and the values are for another. Spins are parallel out to 4.12 Å, and opposed in half of the Mn–Mn pairs at 7.18 Å and in none at 8.25 Å.", "This is the lowest state found from seven collinear starts. The list's distances and energies, per Mn, are from rougher runs with fewer k-points, on the structure relaxed from parallel spins. With the full k-points, and relaxed only where that promised a gain, this state lies 3.8 meV per Mn below parallel spins. Relaxing this order promised next to no gain, so its structure is the one to which the parallel start relaxed. The list leaves out further states, from −0.1 up.", "The ground state's bands, in r²SCAN+rVV10, touch or overlap only slightly, and that functional can close a real gap."]}}